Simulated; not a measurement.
{"formula": "RbBiGeS4", "space_group": "P2_1/c", "property": "relaxed structure and ground state", "method": {"name": "PBEsol", "program": "VASP 6.6.1", "in_general": "The crystal is relaxed with density functional theory in VASP, a plane-wave PAW code, using PBEsol, a GGA functional, with spin. DFT starts from a learned potential's guess (PET-MAD or PET-OMat) where that lies near the starting structure, and from the starting structure too where the guess goes far. A few collinear magnetic orders are tried wherever a moment survives, and the relaxation keeps the starting symmetry unless such an order lowers it. All this is at 0 K, for perfectly ordered crystals, without zero-point energy, spin–orbit coupling, a Hubbard U or long-range dispersion forces. VASP gives the energies, forces and stresses, and our own optimiser moves the atoms and the cell, with the stress corrected for the finite cutoff.", "caveats": ["Spin–orbit coupling, which is left out, may narrow this gap. In our tests on 266 insulators with bismuth, pooled over methods from PBE and r²SCAN to hybrids and G₀W₀, it took 0.45 eV off the gap in the median, and up to 1.7."]}, "values": {"volume_Å3_per_atom": 26.87, "density_g_per_cm3": 4.37, "formation_energy_eV_per_atom": -0.66, "band_gap_eV": 1.74, "least_direct_gap_eV": 1.81, "magnetic_order": "none"}, "structure": {"cell": {"a": 6.56, "b": 6.748, "c": 17.858, "beta": 107.86}, "sites": [["Rb", "4e", 0.2276, 0.2511, 0.4666], ["Bi", "4e", 0.2647, 0.2146, 0.2219], ["Ge", "4e", 0.2876, 0.7327, 0.8385], ["S", "4e", 0.081, 0.7558, 0.4151], ["S", "4e", 0.0783, 0.6694, 0.7163], ["S", "4e", 0.4732, 0.5089, 0.1379], ["S", "4e", 0.5077, -0.0006, 0.1474]], "relaxed_in": "PBEsol", "starting_structure": "a measured one from the Crystallography Open Database", "before_relaxation": {"space_group": "P2_1/c", "cell": {"a": 6.586, "b": 6.856, "c": 17.981, "beta": 109.07}, "sites": [["Rb", "4e", 0.2097, 0.2431, 0.4646], ["Bi", "4e", 0.2653, 0.1829, 0.2193], ["Ge", "4e", 0.2988, 0.7263, 0.8437], ["S", "4e", 0.087, 0.7398, 0.4152], ["S", "4e", 0.0954, 0.6712, 0.719], ["S", "4e", 0.4796, 0.521, 0.1309], ["S", "4e", 0.4964, 0.0103, 0.1426]]}}, "measured": ["Measured at 153 K: a = 6.586 Å, b = 6.856 Å, c = 17.981 Å and β = 109.07° (Yao et al., Inorganic Chemistry, 2002; COD 4319064). The relaxed volume is 1.9% smaller. In the measured cell, the relaxed fractional coordinates put every atom within 0.23 Å of its measured place."], "notes_on_the_results": {"notes": ["Relaxed RbBiGeS₄: space group P2_1/c, 28 atoms in the primitive cell, 26.87 Å³ per atom, 4.37 g/cm³", "Neighbours: Rb has 8 S at 3.31 to 3.61 Å. Bi has 7 S at 2.78 to 3.05 Å. Ge has 4 S at 2.20 to 2.23 Å [GeS₄ tetrahedron, angles 102 to 116°]. S1 has 1 Ge at 2.20 Å, 1 Bi at 2.79 Å (Ge–S–Bi 87°) and 3 Rb (1 at 3.35, 1 at 3.52 and 1 at 3.58 Å). S2 has 1 Ge at 2.23 Å, 2 Bi at 2.85 and 2.90 Å and 1 Rb at 3.31 Å. S3 and S4 have 1 Ge at 2.21 to 2.22 Å, 2 Bi at 2.78 to 3.05 Å and 2 Rb at 3.47 to 3.61 Å. The shortest Bi–Ge distance is 3.44 Å and Rb–Ge 3.93 Å.", "Formation energy: −0.660 eV per atom, from bcc Rb (space group Im-3m), rhombohedral Bi (space group R-3m), Ge (space group Fd-3m) and orthorhombic S₈ (space group Fddd).", "Magnetism: no moments survive from a start with parallel spins.", "Band gap (PBEsol): 1.74 eV, indirect, from a point near k = (0.19, 0.18, −0.45) to the zone-boundary point k = (0.5, 0, 0). The least direct gap is 1.81 eV, at the zone-boundary point k = (0.5, 0, 0). Spin–orbit coupling, which is left out, may narrow this gap. In our tests on 266 insulators with bismuth, pooled over methods from PBE and r²SCAN to hybrids and G₀W₀, it took 0.45 eV off the gap in the median, and up to 1.7. Here k is in the reciprocal axes of the conventional cell."]}, "run_times": {"this_calculation": ["VASP, PBEsol single point, 2 runs (28 atoms): 2.6 min (9 k-points, spin-polarised, light settings) and 4.6 min (32 k-points) on 32 vCPUs.", "The learned potential PET-OMat, finite-difference Hessian to precondition DFT's relaxation (28 atoms): 13 s on 4 vCPUs (AMD EPYC).", "VASP, PBEsol relaxation (28 atoms, 9 k-points, 5 steps): 5.7 min on 32 vCPUs (AMD EPYC).", "VASP, PBEsol single point with band energies (28 atoms, 12 k-points, bands at 99 k-points): 21 min on 32 vCPUs (AMD EPYC).", "Together these used 18 vCPU-hours."]}}